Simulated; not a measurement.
{"formula": "Li6SnI8", "space_group": "Fm-3m", "property": "spin–orbit splittings at the band edges", "method": {"name": "r²SCAN with spin–orbit coupling", "program": "dft", "known_error": "In our tests on 11 semiconductors with no atom heavier than tellurium, r²SCAN's split-off energies were typically 5% under the measured ones (in Carrier and Wei, arXiv:cond-mat/0403409), while its gaps are usually too narrow, and its spin splittings have had only one test against measurement (Sakano et al., arXiv:1205.3005)."}, "notes": ["The bands, and so the gap, were made self-consistent with spin–orbit coupling, with no atom moved.", "The crystal has an inversion, which with time reversal keeps every level twofold, so no band's spins are split.", "The remaining notes are on the crystal's structure and ground state.", "The gap of a halide in r²SCAN+rVV10 is typically 25 to 35% too narrow, by our tests."], "values": {"r²SCAN_gap_without_the_coupling_eV": 2.71, "r²SCAN_gap_with_the_coupling_eV": 2.64, "valence_top_at": "W", "conduction_bottom_at": "L", "valence_spin_splitting_meV": 0, "valence_spin_splitting_coefficient_α_eV_Å": 0, "conduction_spin_splitting_meV": 0, "conduction_spin_splitting_coefficient_α_eV_Å": 0}, "structure": {"cell": {"a": 12.088}, "sites": [["Li", "24d", 0, 0.25, 0.25], ["Sn", "4a", 0, 0, 0], ["I", "8c", 0.25, 0.25, 0.25], ["I", "24e", 0.2587, 0, 0]], "relaxed_in": "r²SCAN+rVV10", "starting_structure": "a calculated one from the Alexandria database"}, "ground_state": {"method": "r²SCAN+rVV10", "program": "dft", "energy_above_hull_meV_per_atom": 11, "magnetic_order": "none"}, "notes_on_the_results": {"notes": ["Without the coupling, neither edge is a threefold level that lies clear of the other bands, so no split-off energy is given."]}, "run_times": {"this_property": ["r²SCAN single point, 2 runs (15 atoms): 7 s (3×3×3 k-mesh) and 12 s (5×5×5 k-mesh) on 4 vCPUs (Intel Xeon).", "r²SCAN single point with band energies, 3 runs (15 atoms, 3×3×3 k-mesh): from 11 s (bands at 7 k-points) to 19 s (bands at 22 k-points) on 4 vCPUs (Intel Xeon), summing to 46 s.", "r²SCAN+SOC single point with band energies (15 atoms, 3×3×3 k-mesh, with a search for the band edges over many further k-points): 21 s on 16 vCPUs (Intel Xeon).", "Together these used 9.9 vCPU-minutes."]}}